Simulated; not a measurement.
{"formula": "Mg2SeS", "space_group": "P3m1", "property": "point defect", "of": {"defect": "F on Se's site"}, "method": {"name": "HSE06 supercell at one k-point, with the atoms held where r²SCAN left them after a search in PBEsol, and corrected for its size", "program": "VASP 6.6.1, with our DFT code for the band gap and the permittivities, and pydefect 0.10.1 for the correction"}, "notes": ["Charges from +1 to −1 were calculated, in a supercell of 48 atoms whose images lie 10.6 Å apart. There, at one mean-value k-point, away from Γ, VASP relaxed eleven defect structures with PBEsol, and then, with r²SCAN, the best at each charge that the defect held. A relaxation stops, often at its first step in the second functional, once it is predicted to gain under 4 meV more in the first or 8 meV in the second, and that gain is counted. One that runs out of steps may have up to 50 meV left. The size correction (after Kumagai and Oba) uses a static permittivity of 6.4 to 7.0 by axis.", "Only the nearest neighbours are listed, so longer bonds may be left out.", "The remaining notes are on the crystal's structure and ground state.", "The gap in r²SCAN is typically 20 to 30% too narrow, by our tests."], "caution": "Some of these results are doubtful; see the notes after them.", "values": {"host_band_gap_eV": 3.86, "stable_charges": null, "transition_levels": [{"charges": "+1/-1", "above_valence_band_eV": null, "below_conduction_band_eV": null}]}, "structure": {"cell": {"a": 4.123, "c": 6.64}, "sites": [["Mg", "1a", 0, 0, 0], ["Mg", "1b", "1/3", "2/3", 0.4769], ["Se", "1a", 0, 0, 0.6111], ["S", "1b", "1/3", "2/3", 0.1073]], "relaxed_in": "r²SCAN", "starting_structure": "a calculated one from the Open Quantum Materials Database"}, "ground_state": {"method": "r²SCAN", "program": "our DFT code", "energy_above_hull_meV_per_atom": 21, "magnetic_order": "none"}, "notes_on_the_results": {"notes": ["VASP then ran HSE06 on two of the defect's structures and on the perfect cell, with the atoms held. Those are the states that were stable in r²SCAN or might become so, and the hybrid hasn't tested any other charge. The valence-band top is the perfect cell's highest level, moved by r²SCAN's step from its k-point to the true top, and the gap of 3.9 eV is HSE06's by our DFT code.", "As the Fermi level rises through the gap, the defect's charge seems to go from +1 to −1. (+1/−1) isn't settled: at a charge of 0, the search for a trapped electron found only one that has at most a quarter of its orbital on any one atom, and whose depth this method can't give. Such a carrier can still be a small polaron that one atom shares with its neighbours. By r²SCAN or r²SCAN+rVV10, with the self-interaction taken out, most that we examined had over two thirds of their orbital on seven atoms. Whatever that state's energy, the charges +1 and −1 cross 3.41 eV above the valence-band top and 0.45 eV below the conduction-band bottom, so the donor level is at least that deep. The charge of −1 may not be stable at all, since the state at a charge of 0 may lie lower.", "Counting from the valence-band top, the study from r²SCAN's energies, in the same gap, has (+1/−1) unsettled at 3.43 eV.", "At a charge of +1, it has 3 Mg at 2.11 Å, where Se had 4 Mg at 2.54 to 2.58 Å (of which 1 Mg is now 4.41 Å away), and lies 0.7 Å off the site, and one Mg atom has moved 1.1 Å away from the defect's site. At a charge of −1, it has 3 Mg at 1.95 to 2.17 Å, where Se had 4 Mg at 2.54 to 2.58 Å (of which 1 Mg is now 3.41 Å away), and lies 1.2 Å off the site.", "HSE06 often makes so wide a gap too narrow, by a few tenths of an eV or, in the widest, by over 2 eV, so levels may lie further from one edge or both than is given, and one just inside the true gap may be missed."], "on_the_method": {"known_error": "Twenty donors' levels were 0.13 eV from measured ones on average, but the eight deeper than 0.1 eV were 0.3 off and the worst 1.2."}}, "run_times": {"this_property": ["Our DFT code, r²SCAN single point (4 atoms, 144 k-points): 3 s on 4 vCPUs (AMD EPYC).", "Our DFT code, HSE06 single point with band energies (4 atoms, 75 k-points, bands at 1 k-point): 10 s on 16 vCPUs (AMD EPYC).", "Our DFT code, r²SCAN single point with band energies (4 atoms, 240 k-points, bands at 4 k-points): 6 s on 4 vCPUs (AMD EPYC).", "Our DFT code, r²SCAN DFPT Γ-point phonons, permittivity and Born charges with their ground state (4 atoms, 144 k-points, further k-points of its own for the field's response): 18 s on 4 vCPUs (AMD EPYC).", "pydefect, finite-size charge corrections, 15 runs: 2 to 3 s each on 4 vCPUs (AMD EPYC), summing to 35 s.", "Its runs, timed or not, include those on the perfect crystal, and the semilocal search for the defect's structures."]}}